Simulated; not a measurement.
{"formula": "Cu2HgGeS4", "space_group": "I-42m", "property": "lattice thermal conductivity", "of": {"temperature_K": 600}, "method": {"name": "the phonons' Boltzmann equation with three-phonon, four-phonon and isotope scattering, and wave-like tunnelling between branches, on forces from r²SCAN", "program": "The DFT code, phono3py 4.13 and FourPhonon 1.3, with our own scripts for the force constants", "known_error": "In our tests near 300 K, some in PBEsol, crystals that were too anharmonic for this method or had imaginary modes came out at 0.3 to 4 times the measured value."}, "notes": ["Wavevectors q are in the reciprocal axes of the conventional cell.", "The values leave out spin–orbit coupling.", "The remaining notes are on the crystal's structure and ground state.", "The ground state's two gaps alone don't show whether spin–orbit coupling has inverted the bands.", "r²SCAN puts Cu's and Ag's filled d levels too high, so such a compound's gap is typically 0.6 to 1.1 eV too narrow, and can close."], "caution": "Some of these results are doubtful; see the notes after them.", "values": {"conductivity_W_per_m_K": null}, "structure": {"cell": {"a": 5.507, "c": 10.494}, "sites": [["Cu", "4d", 0, 0.5, 0.25], ["Hg", "2a", 0, 0, 0], ["Ge", "2b", 0, 0, 0.5], ["S", "8i", 0.2251, 0.2251, 0.365]], "relaxed_in": "r²SCAN", "starting_structure": "a measured one from the Crystallography Open Database"}, "ground_state": {"method": "r²SCAN", "program": "dft", "energy_above_hull_meV_per_atom": 0, "magnetic_order": "none"}, "notes_on_the_results": {"notes": ["The conductivity isn't settled at 600 K, since in displacements as large as thermal motion's the cubic forces are 31.9% of the harmonic ones, and we trust this perturbation theory only up to 30%. The fitted force constants give no imaginary phonon.", "Its phonons' widths are on average 8.6% of their frequencies, where we trust this perturbation theory only up to 8%. The solution itself came to 0.75 W/(m K), as a mean over directions. That and the figures below may be far off, and count as no values. In our tests, crystals that were too anharmonic mostly came out at 0.4 to 0.9 times their measured conductivities, but CuI at 4 times. The force constants were fitted to the forces in 140 randomly displaced supercells, with Born charges found by perturbation theory with r²SCAN.", "By direction, the solution came to 0.87 W/(m K) in the plane of a and b, and 0.51 along c.", "The heat capacity is 2.03 MJ/(m³ K). In displacements as large as classical thermal motion's, the cubic forces are 32% of the harmonic ones. The strongest bonds set that figure, which says little of a loosely held atom. Over all the modes, most of which carry little heat, the phonons' widths are on average 8.6% of their frequencies. Four-phonon collisions make 45% of the scattering of those that carry the heat.", "Half of the heat is carried by phonons below 27 cm⁻¹, and nine tenths below 95, in a spectrum that reaches 386 and whose widest gap runs from 160 to 218. Half is carried by free paths of over 11 nm, in modes that hold 0.39% of the heat capacity. Half is carried by phonons that are faster than 1.7 km/s, and half by those that live longer than 6.2 ps. These medians follow whichever modes still carry the heat, so more scattering can raise them.", "By frequency, in steps of 25 cm⁻¹ from zero, the shares of the heat are 46, 19, 17, 8, 3, 0, 0, 0, 0 and 1%, with 4% above 250. By branch, counted from the lowest at each wavevector, the first 6 carry 23, 29, 13, 8, 7 and 4%, and the other 18 together 16%.", "These are the 8 modes with the largest shares of the heat on this mesh of 1,210 wavevectors, each with its number of equivalent wavevectors, its frequency, speed and lifetime, and their joint share: branch 2 at q = (1/11, 0, 0), ×4, 15 cm⁻¹, 2.4 km/s, 79 ps, 12.4%; branch 3 at q = (1/11, 0, 0), ×4, 23 cm⁻¹, 4.1 km/s, 11 ps, 4.8%; branch 1 at q = (1/11, 0, 0), ×4, 13 cm⁻¹, 2.4 km/s, 28 ps, 4.0%; branch 1 at q = (1/11, 0, 1/5), ×8, 14 cm⁻¹, 1.6 km/s, 28 ps, 3.4%; branch 3 at q = (0, 0, 1/5), ×2, 25 cm⁻¹, 3.5 km/s, 18 ps, 3.4%; branch 2 at q = (1/11, 1/11, 1/5), ×8, 19 cm⁻¹, 1.7 km/s, 24 ps, 3.1%; branch 1 at q = (1/11, 1/11, 0), ×4, 13 cm⁻¹, 1.7 km/s, 45 ps, 2.9%; branch 2 at q = (1/11, 0, 1/5), ×8, 22 cm⁻¹, 2.2 km/s, 9.3 ps, 2.3%. The modes nearest Γ also stand for the longer waves that the mesh misses, so their shares, and those of the lowest frequencies, depend on the mesh. The four-phonon rates are sampled at random, so the lifetime and share of a mode that is scattered mostly that way can be far off.", "It would be 85% higher without four-phonon scattering, the same with one isotope of each element, and the same by relaxation times, which treat every collision as resisting the flow. Tunnelling between modes gives 24% of it, or 0.18 W/(m K), which is left out of the shares of the heat above. Tunnelling isn't calculated again for any figure in grains, with one isotope or without four-phonon scattering. Our own correction for the longest sound waves, which phono3py's mesh samples poorly, gives 12% of the conductivity. In grains of 100 nm, whose walls scatter every phonon, it is 0.62 W/(m K), or 83% as much.", "At 600 K its phonons are strongly damped. Heat then also shifts their frequencies, which is left out, and can change the value by a third or more.", "A separate calculation of its harmonic spectrum, by frozen waves, found no imaginary mode at its own wavevectors."]}, "run_times": {"this_property": ["Drawing of randomly displaced supercells: 1 s on 4 vCPUs (AMD EPYC).", "r²SCAN single point, 68 runs: from 9 s (40 atoms, 9 k-points) to 32 s (40 atoms, 12 k-points) on 16 vCPUs, summing to 19 min.", "r²SCAN single point, 76 runs: from 16 s (24 atoms, 12 k-points) to 1.8 min (32 atoms, 12 k-points) on 4 vCPUs, summing to 59 min.", "r²SCAN DFPT permittivity and Born charges with their ground state (8 atoms, 245 k-points, 2,400-point k-mesh for the field's response in a reduced basis): 20 min on 16 vCPUs (AMD EPYC).", "phono3py and FourPhonon, phonon Boltzmann transport with three-phonon scattering and randomly sampled four-phonon processes, after a fit of force constants to given forces (8 atoms, 1,210 three-phonon q-points): 2.7 min on 16 vCPUs (AMD EPYC).", "Together these used 15 vCPU-hours."]}}